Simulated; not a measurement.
{"formula": "ZnInGaO4", "space_group": "R3m", "property": "point defect", "of": {"defect": "Ca on In's site"}, "method": {"name": "HSE06 supercell at one k-point, with the atoms relaxed from where r²SCAN left them after a search in PBEsol, and corrected for its size, with r²SCAN's changes of energy in a larger supercell of 175 atoms", "program": "VASP 6.6.1, with our DFT code for the band gap and the permittivities, and pydefect 0.10.1 for the correction", "known_error": "Only two deep acceptors' levels were checked, which were 0.06 and 0.13 eV deeper than measured; it binds localised holes less deeply than our study in r²SCAN, by up to 2 eV in the widest gaps; those tests had no larger supercell and no relaxation in the hybrid. This method failed a later check on impurities of many sorts, though it would have passed without the cases in Ge. It missed 11 of 52 measured levels, and we allowed at most a fifth. With each missed one put at a band edge, it was off by 17% of the gap on average, and a guess of mid-gap by 24%. That leaves out 54 more, which it hadn't settled or hadn't been run for. Of the 33 in hosts other than Ge it missed 2, and was off by 9%, against that guess's 24%."}, "notes": ["Charges from +1 to −1 were calculated, in a supercell of 63 atoms whose images lie 9.9 Å apart. There, at one mean-value k-point, away from Γ, VASP relaxed 16 defect structures with PBEsol, and then, with r²SCAN, the best at each charge that the defect held. A relaxation stops, often at its first step in the second functional, once it is predicted to gain under 4 meV more in the first or 8 meV in the second, and that gain is counted. One that runs out of steps may have up to 50 meV left. The size correction (after Kumagai and Oba) uses a static permittivity of 9.4 to 13.0 by axis.", "This Ca has no valence electron left to give once the defect's charge is −1, so at +1 the further holes are on the host's atoms. Only the nearest neighbours are listed, so longer bonds may be left out.", "The remaining notes are on the crystal's structure and ground state.", "The gap of an oxide of Zn, Cd, In or tetravalent Sn in r²SCAN is often half the real one."], "caution": "Some of these results are doubtful; see the notes after them.", "values": {"host_band_gap_eV": 3.03, "stable_charges": null, "transition_levels": [{"charges": "+1/0", "above_valence_band_eV": null, "below_conduction_band_eV": null}, {"charges": "0/-1", "above_valence_band_eV": null, "below_conduction_band_eV": null}]}, "structure": {"cell": {"a": 3.311, "c": 25.764}, "sites": [["Zn", "3a", 0, 0, 0], ["In", "3a", 0, 0, 0.2157], ["Ga", "3a", 0, 0, 0.4316], ["O", "3a", 0, 0, 0.0977], ["O", "3a", 0, 0, 0.3553], ["O", "3a", 0, 0, 0.5074], ["O", "3a", 0, 0, 0.9235]], "relaxed_in": "r²SCAN", "starting_structure": "a calculated one from the Materials Project"}, "ground_state": {"method": "r²SCAN", "program": "our DFT code", "energy_above_hull_meV_per_atom": 22, "magnetic_order": "none"}, "notes_on_the_results": {"notes": ["VASP then relaxed the perfect cell and three of the defect's structures in HSE06, on the same lattice. The perfect cell's atoms moved by up to 0.02 Å, which gained 0.02 eV, and the defect's structures were given the same moves beforehand. The valence-band top is the perfect cell's highest level, moved by r²SCAN's step from its k-point to the true top. The gap of 3.03 eV is HSE06's by our DFT code on r²SCAN's structure, plus the 0.02 eV by which relaxing widened it at the cell's k-point.", "With r²SCAN, VASP also relaxed the states that are stable or nearly so in a larger supercell, of 175 atoms whose images lie 12.8 Å apart, and corrected them likewise. That changed their energies by 0.00 eV at 0 and −0.02 eV at −1. HSE06 wasn't run in that cell, and its energies at those charges are given the same changes.", "As the Fermi level rises through the gap, the defect's charge seems to go from +1 to 0, then −1. (+1/0) isn't settled: at a charge of 0, the study in r²SCAN, with self-interaction taken out, traps its hole, and the hybrid binds it less than that study does, and by under 0.6 eV if at all, starting from a structure from that study. The charge of +1 may not be stable at all, since the state at a charge of 0 may lie lower. (0/−1) isn't settled: at a charge of 0, the study in r²SCAN, with self-interaction taken out, traps its hole, and the hybrid binds it less than that study does, and by under 0.6 eV if at all, starting from a structure from that study. Whatever that state's energy, the charges +1 and −1 cross 0.22 eV above the valence-band top and 2.81 eV below the conduction-band bottom, so the acceptor level is at least that deep.", "Counting from the valence-band top, the study from r²SCAN's energies, in HSE06's gap of 3.01 eV on r²SCAN's structure, has (0/−1) at 0.64 eV. That study's energy at a charge of 0 isn't plain r²SCAN's, whose self-interaction tends to spread a carrier. The trapped hole's energy is taken from its orbital, as calculated in the same structure without that carrier.", "At a charge of −1, it has 6 O at 2.31 Å, where In had 6 O at 2.18 Å. At a charge of +1, it has 7 O at 2.19 to 2.53 Å, where In had 6 O at 2.18 Å, and lies 0.4 Å off the site, and 2 O atoms have moved 1.0 Å off their sites, and two O have formed a bond of 1.50 Å.", "The defect's own relaxation in HSE06 gained 0.04 eV at +1 and 0.01 eV at −1. With self-interaction taken out, the study in r²SCAN traps a hole 0.64 eV from the valence-band top, at a charge of 0. Methods can differ by half an eV or more on such a carrier, even on one structure.", "These further numbers aren't settled. A state at a charge of 0 isn't counted, since a carrier is bound less than in r²SCAN with its self-interaction taken out. If it is counted, then by HSE06's own states, at +1, 0 and −1, (+1/0) lies 0.10 eV above the valence-band top, and (0/−1) lies 0.34 eV above the valence-band top. The energy of so spread a hole depends on the cell. At its one k-point, the perfect crystal's highest filled level lies 0.14 eV below the valence-band top, and the hole gains up to 0.18 eV by exchange with itself.", "No starting structure put a second hole into the first one's distortion, so a state with two may lie lower than any here, which would deepen its level or add one.", "HSE06 often makes so wide a gap too narrow, by a few tenths of an eV or, in the widest, by over 2 eV, so levels may lie further from one edge or both than is given, and one just inside the true gap may be missed.", "The functionals r²SCAN and DD-RSH-CAM agree that this defect can turn negative (an acceptor level), but not on whether it can also turn positive (a donor level): in r²SCAN it is stable at a charge of 0 and −1; in DD-RSH-CAM at +1, 0 and −1. A level counts here however deep it is, and needn't dope the crystal. Further charges may be stable in each. The defect has no settled list of charges in HSE06. The one level that can be compared is (0/−1): r²SCAN and DD-RSH-CAM put it 22% and 36% of the way up their gaps, and differ by 14% of the gap. Levels that aren't settled in HSE06 are left out of this comparison, and the functionals may differ more on those. These results aren't independent: each hybrid starts from r²SCAN's structures and spins and tries no other charge, and r²SCAN takes HSE06's band edges.", "Across a series of dopants on In's site in this crystal, r²SCAN, HSE06 and DD-RSH-CAM only partly agree on the trend of the levels that all three give as values. Among 10 dopants, 23 pairs of those levels have the same charges and lie at least 5% of the gap apart in some functional, and all three put 18 of these pairs in the same order. That leaves out any level that one of them doesn't settle, on which they may agree less. On whether a dopant can turn positive, negative, both or neither anywhere in the gap, they agree for 10 of the 11 whose stable charges all three give."]}, "run_times": {"this_property": ["Our DFT code, r²SCAN single point (7 atoms, 121 k-points): 4 s on 4 vCPUs (AMD EPYC).", "Our DFT code, HSE06 single point with band energies (7 atoms, 121 k-points, bands at 3 k-points): 31 s on 16 vCPUs (AMD EPYC).", "Our DFT code, r²SCAN single point with band energies (7 atoms, 432 k-points, bands at 4 k-points): 5 s on 4 vCPUs (AMD EPYC).", "Our DFT code, r²SCAN DFPT Γ-point phonons, permittivity and Born charges with their ground state (7 atoms, 256 k-points, further k-points of its own for the field's response): 15 s on 16 vCPUs (AMD EPYC).", "pydefect, finite-size charge corrections, 22 runs: 1 to 3 s each on 4 vCPUs, summing to 46 s.", "Its runs, timed or not, include those on the perfect crystal, and the semilocal search for the defect's structures."]}}